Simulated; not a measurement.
{"formula": "Pd7Ge", "space_group": "Fm-3m", "property": "optical response and colour of a metal", "method": {"name": "r²SCAN", "program": "dft", "known_error": "In our tests on 21 metals, its reflectance near 633 nm missed the measured one by 4 percentage points in the median, but by 19 to 28 in copper, TiN and AuAl₂, and in an earlier test by 38 in VN."}, "notes": ["The spectrum is that of independent particles, without local fields or spin–orbit coupling. The free electrons' damping isn't calculated, but taken as 0.1 eV. The transitions between bands are smeared by 0.1 eV, and their lifetimes, which would smooth peaks and dips, are left out.", "A reflectance is a flat surface's at normal incidence, and the colour is that of its mirror reflection in daylight. They and ε are means over polarisations. The film is free-standing and has that mean ε, and the sunlight is AM1.5G. The sphere is far smaller than the wavelength, and a value for a range is a mean over photon energy.", "The lowest plasmon is taken as the first energy at which ε₁ rises through zero with an ε₂ under 2, or under 5 if that zero is sharp."], "values": {"unscreened_plasma_energy_of_free_electrons_eV": 3.57, "lowest_plasmon_eV": null, "interband_onset_eV": null, "reflectance_percent": {"450 nm": 55, "550 nm": 67, "633 nm": 70, "650 nm": 70}, "permittivity_at_633_nm": {"ε1": -15, "ε2": 25}, "interband_ε2": {"0.5 eV": 108, "0.75 eV": 76, "1 eV": 55, "1.25 eV": 52, "1.5 eV": 35, "2 eV": 24, "3 eV": 14, "5 eV": 6.5}, "plasmonic_quality_−ε1/ε2_at_633_nm": 0.59, "colour_CIELAB": {"L*": 85, "a*": 0, "b*": 9, "C*": 9}, "sunlight_absorbed_by_an_opaque_piece_percent": 32, "daylight_through_a_10_nm_film_percent": 22, "absorption_of_a_small_sphere_in_water_um2_per_um3": {"400 to 700 nm": 15, "700 to 1350 nm": 3.3}, "mean_interband_ε2_from_800_to_2500_nm": 63}, "structure": {"cell": {"a": 7.801}, "sites": [["Pd", "4a", 0, 0, 0], ["Pd", "24d", 0, 0.25, 0.25], ["Ge", "4b", 0.5, 0.5, 0.5]], "relaxed_in": "r²SCAN", "starting_structure": "a calculated one from the Alexandria database"}, "ground_state": {"method": "r²SCAN", "program": "dft", "energy_above_hull_meV_per_atom": 48, "magnetic_order": "none"}, "notes_on_the_results": {"notes": ["The DFT code found the electrons' ground state again for the spectrum, with its own PAW datasets, at the structure that an earlier build had relaxed. The spectrum's ε₁ includes, at each photon energy, the part from the empty bands above those that are summed, and from the atoms' cores where their datasets allow that.", "The mean ε₁ first rises through zero at 7.81 eV, but with an ε₂ of 2.5 that is too damped to count as a plasmon. With such a loss a zero counts only if its width is under a fifth of its energy, and this one's width is 4.90 eV. The mean ε has no plasmon up to 24 eV.", "The mean ε₂ of the transitions between bands is already over 1 at 0.3 eV, the lowest energy that is looked at, so no onset is given.", "The absorption of a small sphere of it in water has no strong, clear peak between 0.5 and 5 eV, but rises to 78 μm² per μm³ by 5 eV. The sphere's plasmon needs ε₁ near −3.5 and a small ε₂."]}, "run_times": {"this_property": ["r²SCAN single point with independent-particle optics (8 atoms, 8×8×8 k-mesh, 74 empty bands, k·p interpolation between the k-points): 57 s on 16 vCPUs (Intel Xeon)."]}}